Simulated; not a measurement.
{"formula": "ZnNiGeO4", "space_group": "Cmcm", "property": "magnetic ground state among collinear orders", "method": {"name": "r²SCAN+U (U = 2.4 eV on Ni)", "program": "dft", "known_error": "On oxides and halides with a U in our tests, it told rightly whether a magnet has a net moment or is an antiferromagnet in 158 of 184, missed measured ordered moments by 0.3 μB on average, and gave an order to 10 of 11 that really have none. Its competing phases and elements may have used any of our builds. Put on one zero, their energies agreed within 0.13 meV per atom in nine of ten, but about one magnetic run in fifty ended in another state."}, "notes": ["The moments are spins alone, and a site's is that within a sphere whose radius is about 0.4 of its atom's shortest bond.", "A label such as O2 counts that element's sites, in the structure's order.", "In our tests on oxides of divalent Mn or Ni, the gap in r²SCAN with a U was mostly too narrow, by up to 1.8 eV."], "caution": "Some of these results are doubtful; see the notes after them.", "values": {"magnetic_order": "antiferromagnetic", "kind_of_order_is_decided_in_this_method": true, "net_moment_μB_per_formula_unit": 0.0, "site_moments_μB": {"Ni": [1.72, -1.72], "O2": [0.06, -0.06]}, "list_of_orders": [{"order": "the ground state's order (spins opposed in none of the Ni–Ni pairs at 3.08 Å and half at 5.20 Å)", "energy_meV_per_magnetic_atom": -5.7}, {"order": "spins opposed in none of the Ni–Ni pairs at 3.08 Å and all at 5.20 Å", "energy_meV_per_magnetic_atom": -5.3}, {"order": "spins opposed in half of the Ni–Ni pairs at 3.08 Å and half at 5.20 Å", "energy_meV_per_magnetic_atom": -4.8}, {"order": "spins opposed in all of the Ni–Ni pairs at 3.08 Å and none at 5.20 Å", "energy_meV_per_magnetic_atom": -2.6}, {"order": "parallel spins", "energy_meV_per_magnetic_atom": 0}]}, "structure": {"cell": {"a": 5.601, "b": 8.773, "c": 6.152}, "sites": [["Zn", "4c", 0, 0.3368, 0.25], ["Ni", "4a", 0, 0, 0], ["Ge", "4c", 0, 0.6519, 0.25], ["O", "8f", 0, 0.2321, 0.5209], ["O", "8g", 0.2392, 0.5157, 0.25]], "relaxed_in": "r²SCAN+U (U = 2.4 eV on Ni)", "starting_structure": "a calculated one from the Alexandria database"}, "ground_state": {"method": "r²SCAN+U", "program": "dft", "energy_above_hull_meV_per_atom": 89}, "notes_on_the_results": {"notes": ["By their coarse meshes of k-points, the list's energies can be several meV off.", "The crystal lies 89 meV per atom above another structure of this formula, one from OQMD in space group P4_122.", "Spins are parallel out to 3.08 Å, and opposed in half of the Ni–Ni pairs at 5.20 Å and in all at 5.60 Å. The spins form alternating (110) layers, 4.7 Å apart.", "This is the lowest state found from ten collinear starts. The list's distances and energies, per Ni, are from rougher runs with fewer k-points, on the structure relaxed from parallel spins. With the full k-points, and relaxed only where that promised a gain, this state lies 5.7 meV per Ni below parallel spins. Relaxing this order promised next to no gain, so its structure is the one to which the parallel start relaxed. The list leaves out further states, from −2.6 up."]}}